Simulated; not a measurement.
{"formula": "Ca3Te2Se", "space_group": "P-3m1", "property": "band gap under pressure", "method": {"name": "r²SCAN+rVV10, from cells of slightly less and more volume with the shape and atoms relaxed, at 0 K", "program": "dft", "known_error": "In our tests of r²SCAN on nine mostly stiff crystals without moments, the gap's dE/d ln V was on average 1.0 eV from the measured one and its dE/dP 7 meV per GPa, though a soft crystal's error per GPa can be many times that."}, "notes": ["The slopes leave out spin–orbit coupling, which can change them.", "The remaining notes are on the crystal's structure and ground state.", "The gap in r²SCAN+rVV10 is typically 20 to 30% too narrow, by our tests.", "With spin–orbit coupling a gap in r²SCAN+rVV10 is usually too narrow, so it needn't be nearer the real one than the gap without."], "structure": {"cell": {"a": 4.382, "c": 10.756}, "sites": [["Ca", "1a", 0, 0, 0], ["Ca", "2d", "1/3", "2/3", 0.3474], ["Te", "2d", "1/3", "2/3", 0.8266], ["Se", "1b", 0, 0, 0.5]], "relaxed_in": "r²SCAN+rVV10", "starting_structure": "a calculated one from the Open Quantum Materials Database"}, "values": {"gap_slope_with_pressure_meV_per_GPa": -63.9, "gap_slope_with_log_volume_eV": 2.88, "least_direct_gap_slope_with_log_volume_eV": 1.56, "hydrostatic_bulk_modulus_GPa": 45.1}, "ground_state": {"method": "r²SCAN+rVV10", "program": "dft", "energy_above_hull_meV_per_atom": 18, "band_gap_eV": 1.86, "band_gap_with_spin_orbit_eV": 1.59, "magnetic_order": "none"}, "notes_on_the_results": {"notes": ["With 2% less and more volume (steps of 0.02 in ln V), and the shape and atoms relaxed, the pressure changes by +0.94 and −0.86 GPa, which is a bulk modulus of 45.1 GPa. Each 1% of volume changes a by 0.34% and c by 0.33%.", "The r²SCAN+rVV10 gap changes by −60 meV when squeezed and by +56 meV when stretched, so dE/d ln V is 2.88 eV and dE/dP is −63.9 meV per GPa.", "The least direct gap changes by −33 meV when squeezed and by +29 meV when stretched, so its dE/d ln V is 1.56 eV and its dE/dP is −34.6 meV per GPa."]}, "run_times": {"this_property": ["r²SCAN+rVV10 relaxation in a fixed cell, 5 runs (6 atoms, 243 k-points): from 5 s (1 step) to 9 s (3 steps) on 16 vCPUs (AMD EPYC), summing to 34 s.", "r²SCAN+rVV10 single point with band energies, 3 runs (6 atoms, bands at 34 k-points): from 7 s (81 k-points) to 7 s (75 k-points) on 4 vCPUs (AMD EPYC), summing to 21 s.", "Together these used 10 vCPU-minutes."]}}